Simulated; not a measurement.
{"formula": "CuIn0.75Al0.25Te2", "space_group": "I-42d", "property": "random alloy", "of": {"alloy": "CuIn1-xAlxTe2", "x": 0.25}, "method": {"name": "r²SCAN+rVV10 on a special quasirandom cell of 80 atoms, at 0 K and without the entropy of mixing; the gap is HSE06's without spin–orbit coupling, self-consistent on one k-point, plus what a dense mesh adds in the end members, and with degenerate band edges averaged", "program": "The DFT code, and icet 4.0 for the arrangement", "known_error": "In our tests on 14 alloys of tetrahedral semiconductors, the gap (with spin–orbit coupling, where that was calculated) was on average 0.2 eV narrower than the measured one (mostly at low temperature); outside the nitrides the bowing was on average 0.1 eV off, and usually too small; and six alloys' interaction parameters lay on average 0.03 eV from those fitted to phase diagrams, usually above."}, "notes": ["The distances are means over each shared site's 4 nearest atoms.", "The formation energy is relative to fcc Cu, fcc Al, fcc In and trigonal Te.", "Coordinates of k are in the reciprocal axes of the conventional cell."], "structure": {"cell": {"a": 6.15, "c": 12.305}, "sites": [["Cu", "4a", 0, 0, 0], [{"In": 0.75, "Al": 0.25}, "4b", 0, 0, 0.5], ["Te", "8d", 0.2219, 0.25, 0.125]], "relaxed_in": "r²SCAN+rVV10", "starting_structure": "one between the relaxed CuInTe2 and CuAlTe2, both begun in the structure of CuInTe2, which is a measured one from the Crystallography Open Database"}, "values": {"band_gap_eV": 1.29, "band_gap_with_spin_orbit_eV": 1.12, "gap_type": "direct", "valence_top_at": "Γ", "conduction_bottom_at": "Γ", "gaps_to_the_conduction_edge_at_other_points_eV": {"zone-boundary point k = (0.5, 0.5, 0)": 1.61}, "bowing_at_this_x_eV": 0.24, "end_members_gaps_in_this_structure_eV": {"CuInTe2": 1.02, "CuAlTe2": 2.27}, "mixing_energy_meV_per_atom": 2.8, "interaction_parameter_eV_per_shared_site": 0.06, "formation_energy_eV_per_atom": -0.346, "density_g_per_cm3": 5.87, "volume_Å3_per_atom": 29.09, "volume_above_vegards_law_percent": 0.0, "mean_nearest_neighbour_distances_Å": {"In–Te": 2.81, "Al–Te": 2.65}}, "ground_state": {"method": "r²SCAN+rVV10", "program": "dft", "energy_above_hull_meV_per_atom": 3}, "notes_on_the_results": {"notes": ["The gap with spin–orbit coupling is HSE06's, less the 0.17 eV that the coupling takes from r²SCAN+rVV10's gap in this cell.", "The structure is the supercell's average, in CuInTe2's symmetry, and the atoms lie up to 0.18 Å from its sites. A learned potential took the relaxation's first steps, and DFT finished it."]}, "run_times": {"this_property": ["r²SCAN+rVV10 single point, 4 runs (8 atoms): from 10 s (75 k-points) to 15 s (6×6×6 k-mesh) on 4 vCPUs (AMD EPYC), summing to 52 s.", "r²SCAN+rVV10 relaxation (8 atoms, 75 k-points, 5 steps): 15 s on 4 vCPUs (AMD EPYC).", "r²SCAN+rVV10 single point with band energies, 2 runs (8 atoms, 5×5×5 k-mesh): 13 s (bands at 3 k-points) and 25 s (bands at 61 k-points) on 4 vCPUs (AMD EPYC).", "r²SCAN+rVV10+SOC single point with band energies, 2 runs (8 atoms, 75 k-points): 14 s (bands at 9 k-points) and 21 s (with a search for the band edges over many further k-points) on 16 vCPUs.", "The learned potential PET-MAD, first guess at the structure, which DFT may not use (8 atoms): 12 s on 4 vCPUs (AMD EPYC).", "r²SCAN+rVV10 single point, 5 runs (8 atoms): from 13 s (200 k-points) to 21 s (80 k-points) on 4 vCPUs (Intel Xeon), summing to 87 s.", "r²SCAN+rVV10 relaxation, 2 runs (8 atoms): 12 s (32 k-points, 4 steps) and 14 s (75 k-points, 5 steps) on 4 vCPUs (Intel Xeon).", "r²SCAN+rVV10 relaxation (80 atoms, 2×2×2 k-mesh, 5 steps): 73 s on 16 vCPUs (AMD EPYC).", "r²SCAN+rVV10 single point with band energies, 4 runs (8 atoms): from 8 s (10 k-points, bands at 3 k-points) to 18 s (75 k-points, bands at 49 k-points) on 4 vCPUs (Intel Xeon), summing to 51 s.", "r²SCAN+rVV10 single point with band energies (80 atoms, 1 k-point, bands at 2 k-points): 15 s on 16 vCPUs (AMD EPYC).", "The learned potential PET-MAD, relaxations of the shaken end members, with the choice of their supercell (80 atoms): 48 s on 4 vCPUs (AMD EPYC).", "HSE06 single point with band energies, 4 runs (8 atoms, bands at 3 k-points): from 10 s to 22 s (both of those: 10 k-points) on 16 vCPUs, summing to 69 s.", "icet and the learned potential PET-MAD, search for a special quasirandom structure, and its relaxation to start DFT from (80 atoms): 43 s on 4 vCPUs (AMD EPYC).", "r²SCAN+rVV10+SOC single point with band energies, 2 runs (8 atoms, 10 k-points, bands at 3 k-points): 22 to 25 s each on 4 vCPUs (Intel Xeon).", "r²SCAN+rVV10+SOC single point with band energies (80 atoms, 1 k-point, bands at 1 k-point): 2.3 min on 16 vCPUs (Intel Xeon).", "HSE06 single point with unfolded bands (80 atoms, 1 k-point, bands at 2 k-points): 22 min on 32 vCPUs (Intel Xeon).", "Together these used 14 vCPU-hours.", "Of these, the runs added for a random alloy's supercell (methods run: r²SCAN+rVV10, a learned potential, HSE06, r²SCAN+rVV10+SOC) used 13 vCPU-hours.", "A calculation may also rest on runs that weren't added for it.", "Its runs, timed or not, include those on its pure end members."]}}